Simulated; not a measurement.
{"formula": "Rb3Ca2UTe6", "space_group": "C2/m", "property": "band gap", "method": {"name": "HSE06, without phonons or spin–orbit coupling", "program": "dft", "known_error": "We have no test on such magnets, and in our tests on four magnetic dioxides of actinides HSE06 missed the measured gap by 0.3 eV on average."}, "notes": ["Whether the gap is direct is judged in the zone of the magnetic cell, which is twice as large as the crystal's primitive cell and folds its bands.", "Spin–orbit coupling, which is left out, splits a partly filled f shell, and may change this gap markedly.", "The remaining notes are on the crystal's structure and ground state.", "A partly filled 5f shell has several states in r²SCAN, and a calculation can end in one that is up to 0.1 eV per atom above the lowest, with another gap and another ranking of the magnetic orders.", "The ground state's moments on uranium are the spins alone, without the orbital moments that spin–orbit coupling brings. The real moments on uranium, and their order, may be quite different, or they may vanish.", "r²SCAN+rVV10 can choose the wrong magnetic order, or give one to a crystal that really has none."], "caution": "The crystal's structure or ground state is in some doubt; see the notes after the results.", "structure": {"cell": {"a": 7.891, "b": 13.655, "c": 8.795, "beta": 107.34}, "sites": [["Rb", "2a", 0, 0, 0], ["Rb", "4g", 0, 0.327, 0], ["Ca", "4h", 0, 0.1658, 0.5], ["U", "2d", 0, 0.5, 0.5], ["Te", "4i", 0.253, 0, 0.7041], ["Te", "8j", 0.2252, 0.3417, 0.7013]], "relaxed_in": "r²SCAN+rVV10", "starting_structure": "a calculated one from the Alexandria database"}, "values": {"band_gap_eV": 1.59, "gap_type": "indirect, but nearly direct", "least_direct_gap_eV": 1.62, "band_gap_with_spin_orbit_eV": null}, "ground_state": {"method": "r²SCAN+rVV10", "program": "dft", "energy_above_hull_meV_per_atom": 0, "band_gap_eV": 1.11, "band_gap_with_spin_orbit_eV": 1.0, "magnetic_order": "antiferromagnetic"}, "notes_on_the_results": {"notes": ["HSE06 with spin–orbit coupling isn't set up here for magnets. The change that the coupling makes in r²SCAN+rVV10 would leave a gap of 1.49 eV, but what it does to this partly filled shell there needn't hold in HSE06.", "The remaining notes are on the crystal's structure and ground state.", "The ground state's band edges weren't searched for again with spin–orbit coupling, so its gap with that may be too wide."]}, "run_times": {"this_property": ["HSE06 single point with band energies, 2 runs (24 atoms, 8 k-points, bands at 7 k-points, spin-polarised): 15 to 24 min each on 32 vCPUs (Intel Xeon).", "PBEsol+U single point, 2 runs (24 atoms, 4 k-points, spin-polarised): 48 to 85 s each on 4 vCPUs (Intel Xeon).", "PBEsol+U search for the lowest filling of the orbitals (24 atoms, 4 k-points, spin-polarised, light settings): 21 min on 4 vCPUs (Intel Xeon).", "Together these used 22 vCPU-hours."]}}